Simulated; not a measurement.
{"formula": "Ba5Ag", "space_group": "C2/m", "property": "altermagnetism and spin splitting", "method": {"name": "r²SCAN", "program": "dft", "known_error": "Its classing of a given order agreed with a second analysis for all 137 antiferromagnets in our tests, so it is as sure as the calculated order and structure."}, "caution": "The crystal's structure or ground state is in some doubt; see the notes after the results.", "structure": {"cell": {"a": 15.197, "b": 4.324, "c": 11.03, "beta": 113.65}, "sites": [["Ba", "2a", 0, 0, 0], ["Ba", "4i", 0.3282, 0, 0.2237], ["Ba", "4i", 0.3811, 0, 0.6179], ["Ag", "2c", 0, 0, 0.5]], "relaxed_in": "r²SCAN", "starting_structure": "a calculated one from the Alexandria database"}, "values": {"is_altermagnet": false, "largest_spin_moment_within_a_sphere_μB": 0.08}, "ground_state": {"method": "r²SCAN", "program": "dft", "energy_above_hull_meV_per_atom": 16, "magnetic_order": "antiferromagnetic"}, "notes_on_the_results": {"notes": ["In the calculated order, spins are parallel out to 4.32 Å, and opposed in all of the Ba2–Ba2 pairs at 5.03 Å and in all at 6.24 Å. An element's sites are numbered as they come in the structure. The real crystal's pattern can be another.", "It isn't an altermagnet, since an inversion takes one spin's atoms to the other's, which makes the two spins' bands the same at every k-point. None of the orders that were searched is one.", "The remaining notes are on the crystal's structure and ground state.", "Only some starts reach its moments, and DFT often gives such a metal moments that the real one lacks, so this one's may not be real."]}}